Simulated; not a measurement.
{"material": "amorphous Hf₀.₆Al₀.₄O₁.₈ on GaSb", "family": "amorphous insulators on silicon, germanium and other cubic channels", "design": {"channel": "GaSb", "host": "Hf", "guest": "Al", "share": 0.4, "nitrogen": 0}, "what": "one cell of amorphous Hf₀.₆Al₀.₄O₁.₈", "formula": "Al16Hf24O72", "method": "Quenched from the melt with the learned potential PET-MAD, which also gave the vibrations, and relaxed with its cell in r²SCAN (our DFT code). The gap with vibrations is from one snapshot, so its difference from the gap at rest is noisy. A gap is at Γ. It passes over one filled level for every 20 anions, and up to as many empty ones that are spread over fewer than ten atoms. The optical permittivity is from r²SCAN in VASP.", "check_against_measurements": {"summary": "This method failed its check, against internal photoemission from one group on 12 channels and photoemission from seven groups on silicon. Between channels, a change in the insulator's conduction edge over the channel's valence edge was 0.68 eV off (root mean square), where 0.5 was allowed and predicting no change gives 0.70. A change of insulator was 0.69 eV off for electrons, against 0.64, and 0.87 for holes, against 0.92. Without silica, both were about twice as far off as predicting no change. Against internal photoemission, the conduction edges of insulators other than silica lay 0.5 eV too low on silicon, on average, and 0.5 eV too high on germanium. Barriers for holes were 0.7 eV too high on average, and Al₂O₃'s and HfO₂'s on silicon 0.9 to 2.3 eV too high. Nine of the alloy channels weren't compared, SiGe among them. The channel's gap, which the barrier for electrons subtracts, is unchecked, as are the density, the permittivity and the bonds.", "properties": {}}, "caveats": ["By our own rule, a cell is partly crystallised if its cations' strongest Bragg peak is over half a perfect crystal's. Glassy ones have 0.15 to 0.4 of it, and some lie between.", "The hybrid's gaps of these glasses can miss those of real films by about 2 eV either way. Silica's is 9.9 eV against a measured 8.9 (Afanas'ev and Stesmans, 2000)."], "quench_ps": 14.1, "partly_crystallised": false, "density_g_cm3": 6.984, "optical_permittivity_zz": 3.596, "gap_ev": {"r2scan": 4.588, "hse06": 5.66, "dielectric_dependent_pbe0": 6.682, "dielectric_dependent_pbe0_with_vibrations": 6.425}, "cations": {"Al": {"anions_around": 4.5, "median_bond_angstrom": 1.806}, "Hf": {"anions_around": 6.292, "median_bond_angstrom": 2.101}}, "largest_force_left_ev_angstrom": 0.035, "structure_from_learned_potential": {"lattice_angstrom": [[11.218, 0.0, 0.0], [0.0, 11.218, 0.0], [0.0, 0.0, 11.218]], "sites_fractional": [["O", 0.9636, 0.8597, 0.4687], ["O", 0.6428, 0.786, 0.3612], ["O", 0.6284, 0.0749, 0.3424], ["Hf", 0.0379, 0.5859, 0.1837], ["Al", 0.0132, 0.4107, 0.5948], ["O", 0.5581, 0.3603, 0.688], ["O", 0.7747, 0.6021, 0.3236], ["Hf", 0.3516, 0.5946, 0.8835], ["Al", 0.3438, 0.2291, 0.1142], ["O", 0.4551, 0.2902, 0.0214], ["Al", 0.3566, 0.5503, 0.2162], ["O", 0.8201, 0.0417, 0.0236], ["O", 0.8455, 0.3619, 0.889], ["Al", 0.8559, 0.3869, 0.183], ["Al", 0.7414, 0.0969, 0.6854], ["Al", 0.5786, 0.8021, 0.8328], ["Hf", 0.0221, 0.9515, 0.6195], ["O", 0.0069, 0.6646, 0.3312], ["Hf", 0.5897, 0.6064, 0.3319], ["O", 0.5958, 0.9524, 0.8865], ["O", 0.9068, 0.8352, 0.9098], ["O", 0.4115, 0.4108, 0.5202], ["Hf", 0.8201, 0.7672, 0.3832], ["Hf", 0.0622, 0.7685, 0.8562], ["O", 0.2469, 0.2938, 0.3894], ["O", 0.8735, 0.6255, 0.5203], ["O", 0.4784, 0.208, 0.4898], ["Al", 0.0139, 0.9648, 0.3341], ["O", 0.1186, 0.0245, 0.464], ["O", 0.4842, 0.7245, 0.9291], ["O", 0.8577, 0.3996, 0.5707], ["O", 0.4543, 0.9014, 0.4945], ["O", 0.7007, 0.5492, 0.6819], ["O", 0.3592, 0.9762, 0.832], ["O", 0.9983, 0.7236, 0.0704], ["Hf", 0.1832, 0.0401, 0.8549], ["Hf", 0.4485, 0.9811, 0.6671], ["O", 0.6089, 0.1153, 0.0487], ["O", 0.4748, 0.1534, 0.7369], ["O", 0.6232, 0.4547, 0.9074], ["O", 0.7324, 0.7976, 0.565], ["Al", 0.6094, 0.122, 0.486], ["O", 0.0454, 0.4005, 0.7462], ["O", 0.896, 0.8747, 0.2538], ["O", 0.6105, 0.6044, 0.1374], ["O", 0.7369, 0.1934, 0.5518], ["Hf", 0.5583, 0.436, 0.0659], ["Hf", 0.4803, 0.7479, 0.1072], ["O", 0.0829, 0.179, 0.928], ["O", 0.6189, 0.0241, 0.6113], ["Hf", 0.2797, 0.9119, 0.4403], ["O", 0.1598, 0.8681, 0.3036], ["O", 0.1199, 0.9203, 0.9814], ["O", 0.3101, 0.7951, 0.0929], ["O", 0.1958, 0.2734, 0.1461], ["Al", 0.1641, 0.3653, 0.2757], ["Al", 0.0629, 0.2712, 0.0525], ["O", 0.5289, 0.8184, 0.6876], ["Al", 0.4373, 0.2785, 0.6317], ["O", 0.1325, 0.8974, 0.7534], ["O", 0.9143, 0.2583, 0.1004], ["Hf", 0.1936, 0.3157, 0.8231], ["O", 0.6397, 0.4808, 0.4556], ["O", 0.0823, 0.4098, 0.9765], ["O", 0.0174, 0.4065, 0.2387], ["O", 0.4221, 0.5944, 0.7264], ["O", 0.4263, 0.2218, 0.2501], ["O", 0.7153, 0.724, 0.8426], ["O", 0.2972, 0.1841, 0.8881], ["O", 0.4245, 0.6803, 0.2674], ["Hf", 0.0594, 0.6846, 0.5052], ["Hf", 0.8094, 0.6942, 0.6849], ["Hf", 0.822, 0.6834, 0.9931], ["Hf", 0.5194, 0.5247, 0.6005], ["O", 0.201, 0.7855, 0.5339], ["O", 0.7559, 0.825, 0.0712], ["Al", 0.6747, 0.9599, 0.0273], ["Hf", 0.8737, 0.2353, 0.4462], ["O", 0.1127, 0.1117, 0.6946], ["Al", 0.7963, 0.4936, 0.449], ["O", 0.0597, 0.017, 0.1772], ["Al", 0.4139, 0.3224, 0.383], ["O", 0.398, 0.548, 0.0635], ["O", 0.1903, 0.6562, 0.8849], ["O", 0.4592, 0.4472, 0.2786], ["Al", 0.5753, 0.8038, 0.5209], ["Hf", 0.507, 0.0593, 0.2221], ["O", 0.8198, 0.3667, 0.3391], ["Hf", 0.2302, 0.9367, 0.1522], ["O", 0.3089, 0.043, 0.5707], ["O", 0.5103, 0.6633, 0.4914], ["O", 0.0369, 0.2736, 0.5157], ["O", 0.7078, 0.3429, 0.1153], ["O", 0.3585, 0.9784, 0.284], ["O", 0.5531, 0.9093, 0.1276], ["O", 0.9857, 0.7566, 0.6768], ["Hf", 0.7097, 0.3914, 0.7675], ["O", 0.8778, 0.5312, 0.1053], ["O", 0.9253, 0.604, 0.8514], ["O", 0.2777, 0.2825, 0.6603], ["Hf", 0.1912, 0.1803, 0.5395], ["Hf", 0.4638, 0.1129, 0.9126], ["Al", 0.9715, 0.4543, 0.8766], ["O", 0.1001, 0.5205, 0.5347], ["O", 0.7186, 0.1927, 0.8119], ["O", 0.874, 0.0181, 0.6754], ["Hf", 0.7713, 0.2147, 0.9942], ["O", 0.2087, 0.5162, 0.238], ["O", 0.3114, 0.426, 0.8661], ["O", 0.3548, 0.0733, 0.076], ["O", 0.9197, 0.0925, 0.3699], ["Hf", 0.9411, 0.9154, 0.0803]]}, "structure_after_r2scan": {"lattice_angstrom": [[11.285, -0.005, 0.111], [-0.005, 11.255, -0.046], [0.111, -0.046, 10.985]], "sites_fractional": [["O", 0.9674, 0.854, 0.4681], ["O", 0.648, 0.7845, 0.3586], ["O", 0.631, 0.0835, 0.3371], ["Hf", 0.0422, 0.5825, 0.1701], ["Al", 0.0131, 0.4082, 0.5968], ["O", 0.5562, 0.3611, 0.6919], ["O", 0.7762, 0.597, 0.3229], ["Hf", 0.3453, 0.6025, 0.8886], ["Al", 0.343, 0.2312, 0.1094], ["O", 0.4599, 0.2906, 0.0171], ["Al", 0.3587, 0.5523, 0.2202], ["O", 0.8193, 0.0444, 0.0228], ["O", 0.8471, 0.3533, 0.8818], ["Al", 0.8548, 0.3887, 0.186], ["Al", 0.7334, 0.0914, 0.689], ["Al", 0.5787, 0.8052, 0.8318], ["Hf", 0.0174, 0.9516, 0.62], ["O", 0.0077, 0.6608, 0.3225], ["Hf", 0.5934, 0.6033, 0.332], ["O", 0.5988, 0.9554, 0.8841], ["O", 0.9047, 0.8359, 0.9041], ["O", 0.4116, 0.4123, 0.5236], ["Hf", 0.8233, 0.7626, 0.3824], ["Hf", 0.0611, 0.7707, 0.855], ["O", 0.2468, 0.2968, 0.3926], ["O", 0.8762, 0.6193, 0.5203], ["O", 0.4776, 0.2094, 0.4879], ["Al", 0.0151, 0.9606, 0.3348], ["O", 0.1188, 0.0204, 0.4644], ["O", 0.4817, 0.7292, 0.9281], ["O", 0.8549, 0.3981, 0.5853], ["O", 0.4538, 0.8964, 0.4892], ["O", 0.698, 0.5495, 0.6812], ["O", 0.3584, 0.9794, 0.8312], ["O", 0.9921, 0.7237, 0.0655], ["Hf", 0.1834, 0.0442, 0.8529], ["Hf", 0.4461, 0.9802, 0.6631], ["O", 0.6084, 0.1163, 0.0537], ["O", 0.4747, 0.1525, 0.7309], ["O", 0.6345, 0.4514, 0.9039], ["O", 0.7361, 0.7942, 0.5665], ["Al", 0.6095, 0.1269, 0.4848], ["O", 0.0512, 0.4033, 0.7485], ["O", 0.8974, 0.8737, 0.2539], ["O", 0.618, 0.6103, 0.1295], ["O", 0.7319, 0.1976, 0.5604], ["Hf", 0.5612, 0.4387, 0.0606], ["Hf", 0.4819, 0.7506, 0.1095], ["O", 0.0869, 0.1842, 0.9332], ["O", 0.618, 0.0201, 0.6036], ["Hf", 0.2797, 0.9063, 0.4383], ["O", 0.1591, 0.8654, 0.3003], ["O", 0.1195, 0.9211, 0.9794], ["O", 0.3109, 0.7943, 0.0927], ["O", 0.1973, 0.2769, 0.1471], ["Al", 0.1648, 0.3701, 0.2801], ["Al", 0.0607, 0.2764, 0.0613], ["O", 0.529, 0.82, 0.6856], ["Al", 0.4362, 0.2808, 0.6325], ["O", 0.1327, 0.8991, 0.7495], ["O", 0.9105, 0.2583, 0.1033], ["Hf", 0.1964, 0.3214, 0.8304], ["O", 0.64, 0.4752, 0.455], ["O", 0.077, 0.4158, 0.9833], ["O", 0.0199, 0.4052, 0.2344], ["O", 0.4141, 0.5993, 0.7275], ["O", 0.4236, 0.2249, 0.248], ["O", 0.7119, 0.7253, 0.845], ["O", 0.2993, 0.188, 0.8906], ["O", 0.4277, 0.6813, 0.2715], ["Hf", 0.0626, 0.6794, 0.4996], ["Hf", 0.8116, 0.6901, 0.6881], ["Hf", 0.815, 0.6825, 0.9968], ["Hf", 0.519, 0.5259, 0.6062], ["O", 0.2083, 0.7714, 0.5258], ["O", 0.7555, 0.8297, 0.0735], ["Al", 0.6756, 0.9629, 0.028], ["Hf", 0.8736, 0.2299, 0.4526], ["O", 0.1084, 0.1114, 0.6949], ["Al", 0.7958, 0.4909, 0.4529], ["O", 0.0591, 0.018, 0.1785], ["Al", 0.4135, 0.3246, 0.3831], ["O", 0.4036, 0.5522, 0.0648], ["O", 0.1809, 0.652, 0.8903], ["O", 0.4618, 0.4497, 0.2789], ["Al", 0.5796, 0.805, 0.5193], ["Hf", 0.5053, 0.0638, 0.2219], ["O", 0.8261, 0.3636, 0.3459], ["Hf", 0.2302, 0.9379, 0.1492], ["O", 0.3073, 0.0409, 0.5684], ["O", 0.518, 0.6622, 0.494], ["O", 0.0345, 0.2693, 0.5189], ["O", 0.7063, 0.3477, 0.1205], ["O", 0.3552, 0.9803, 0.2827], ["O", 0.5526, 0.9113, 0.1285], ["O", 0.9887, 0.7535, 0.6747], ["Hf", 0.7169, 0.3841, 0.7528], ["O", 0.8792, 0.5284, 0.1027], ["O", 0.9151, 0.5996, 0.8487], ["O", 0.277, 0.28, 0.6625], ["Hf", 0.1909, 0.178, 0.5399], ["Hf", 0.4674, 0.1169, 0.9108], ["Al", 0.9674, 0.4534, 0.8788], ["O", 0.0967, 0.513, 0.5229], ["O", 0.7079, 0.1892, 0.8161], ["O", 0.8691, 0.0202, 0.6761], ["Hf", 0.769, 0.2172, 0.9965], ["O", 0.2108, 0.5178, 0.2374], ["O", 0.3122, 0.432, 0.8743], ["O", 0.3572, 0.0747, 0.0739], ["O", 0.9183, 0.0854, 0.3796], ["Hf", 0.9387, 0.9181, 0.0783]]}, "run_times": ["r²SCAN and HSE06 on the channel's crystal in our DFT code (8 atoms): 64 s on 16 vCPUs (AMD EPYC).", "melt, quench and vibrations of the glass with PET-MAD, 6 runs (112 atoms): 1,629 to 2,533 s each on 4 vCPUs (AMD EPYC).", "r²SCAN relaxation of the glass in our DFT code, 6 runs (112 atoms): 223 to 724 s each on 16 vCPUs (AMD EPYC, Intel Xeon).", "levels of the glass in our DFT code, once with HSE06 and twice with dielectric-dependent PBE0, 6 runs (112 atoms): 414 to 774 s each on 16 vCPUs (AMD EPYC, Intel Xeon).", "melt and quench of the insulator on the channel with PET-MAD, 10 runs (268 atoms): 626 to 1,908 s each on 16 vCPUs (AMD EPYC, Intel Xeon).", "r²SCAN relaxation of the stack in our DFT code, 10 runs (268 atoms): 408 to 962 s each on 16 vCPUs (AMD EPYC, Intel Xeon)."]}